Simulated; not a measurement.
{"formula": "La3Y2Mg3", "space_group": "Immm", "property": "surface energy and work function", "of": {"face": "(0 1 3)", "terminations": ["Mg, with Mg at 0.62 Å and Mg at 1.24 Å beneath it as cut", "Y, with La at 0.79 Å beneath it as cut"]}, "method": {"name": "r²SCAN on a slab", "program": "dft", "known_error": "In our r²SCAN tests on four faces of Fe and Ni, work functions were 0.25 to 1.0 eV too low, and Fe's mean surface energy matched measurement; other magnets' are untested."}, "notes": ["The slab was started in the crystal's magnetic order, and no other was tried at the face.", "The surface stress is rough: in our test on one face of a metal, it went from 0.8 to 1.9 N/m with the mesh and the thickness.", "The slab's two sides differ, so its energy and stress are their means, and any pair of numbers is in the order of the terminations.", "The slab is bare and stoichiometric. A learned potential (PET-OMat) chose its cut and starting positions, from which r²SCAN relaxed it, with its middle held. A reconstruction may have been missed, and no other thickness was tried."], "caution": "The crystal's structure or ground state is in some doubt; see the notes after the results.", "values": {"mean_surface_energy_J_per_m2": 0.92, "work_function_eV": [3.4, 2.79], "mean_tensile_surface_stress_averaged_over_directions_N_per_m": 0.9, "outer_atoms_move_out_from_slab_middle_A": [{"Mg": -0.06}, {"Y": -0.23}]}, "structure": {"cell": {"a": 3.858, "b": 5.723, "c": 23.122}, "sites": [["La", "2a", 0, 0, 0], ["La", "4j", 0.5, 0, 0.3744], ["Y", "4i", 0, 0, 0.2352], ["Mg", "2c", 0.5, 0.5, 0], ["Mg", "4j", 0.5, 0, 0.1217]], "relaxed_in": "r²SCAN", "starting_structure": "a calculated one from the Alexandria database", "slab": {"atoms": 24, "thickness_A": 13.8, "surface_cell": {"a": 3.86, "b": 14.53, "gamma": 82.4}}}, "ground_state": {"method": "r²SCAN", "program": "dft", "energy_above_hull_meV_per_atom": 24, "magnetic_order": "ferromagnetic", "kind_of_order_is_decided_in_this_method": false}, "notes_on_the_results": {"notes": ["The cut breaks 18.0 La–Mg (3.41 to 3.49 Å), 3.6 La–La (4.08 Å), 3.6 La–Y (3.82 Å), 3.6 Y–Mg (3.26 Å) and 3.6 Y–Y (3.52 Å) bonds per nm², for the two new faces together.", "Another cut of this face gives 0.9 J/m².", "Another cut of this face gives 0.92 J/m², as the mean of its two sides.", "The remaining notes are on the crystal's structure and ground state.", "The magnetic order is undecided, since the lowest states are too close to rank with confidence. DFT often gives a metal weak moments that the real one lacks, so this one's may not be real."]}, "run_times": {"this_property": ["The learned potential PET-OMat, first guess at the structure, which DFT may not use (8 atoms): 10 s on 4 vCPUs (AMD EPYC).", "The learned potential PET-OMat, screening and relaxations of candidate slabs, 3 runs (at most 96 atoms): from 31 s (1 face) to 2.1 min (14 faces) on 16 vCPUs (Intel Xeon), summing to 3.2 min.", "r²SCAN relaxation in a fixed cell, 6 runs (spin-polarised, cell with vacuum): from 48 s (8 atoms, 70 k-points, 4 steps) to 56 min (48 atoms, 20 k-points, 7 steps) on 16 vCPUs (Intel Xeon), summing to 1.9 h.", "r²SCAN single point, 11 runs (spin-polarised): from 1.8 min (8 atoms, 140 k-points, cell with vacuum) to 37 min (48 atoms, 28 k-points, cell with vacuum) on 16 vCPUs (Intel Xeon), summing to 2.1 h.", "Together these used 65 vCPU-hours.", "These runs were for 6 cuts of its faces together."]}}